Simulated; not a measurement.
{"material": "Al₃Sc(111) on HfC(001) (rock salt structure)", "family": "metal films on conducting carbides and nitrides", "design": {"metal": "Al3Sc(111)", "substrate": "HfC(001)"}, "interface": "Al₃Sc(111) on HfC(001) (rock salt structure)", "metal_structure": "L1₂", "model": "A clean film on a clean face, at 0 K. It is strained to a common cell with at least six of its atoms to a layer, and never to a smaller one or a multiple of that, even where the two lattices match, so it usually meets the face at many different sites. The work of adhesion is the work to part them, or twice the metal's surface energy if that is less. The contact angle follows from it by the Young–Dupré equation.", "method": "r²SCAN+rVV10 with PAW at 450 eV, in the DFT code. The learned potential PET-MAD searched for the face's reconstruction and the film's placing, and DFT relaxed the lowest that it found, with the ceramic's lower half held and the film's outer layers rigid. There is no dipole correction. Each material's crystal and surface energy, and an insulator's band edges, were calculated once beforehand, and aren't among this design's timed runs.", "check_against_measurements": {"summary": "The work of adhesion was compared with published wetting, mostly read at second hand (Samsonov 1980, Xiao 1996, Nicholas 1998, Frage 2002, and others). Nearly all is of liquid drops, whose works were divided by 0.78, the median ratio of the liquids' measured tensions to the calculated surface energies. Only six pairs on these crystals were scored, too few for a verdict. Changes between Ag, Cu, Co and Ni on TiN were 0.89 J/m² off, against 1.68 for predicting none. The one change of substrate was 2.7 J/m² off, against a single doubtful angle for Co on ZrN, so the least change is supported only for a change of metal. On TiN and TiC, Ag, Cu, Co and Sn came out 0.5 to 1.2 J/m² too high. Pairs that reacted in the laboratory or were disputed were left out, though some are allowed here, such as Co on TiC. The angle was not scored, and the height is unchecked. Those six are all on the rock salt structure. Two that were found later, Cu on Mo₂C and Ag on Ti₂SnC, were missed by 0.1 and 0.2 J/m². The second was calculated to wet fully, so its value is just twice silver's surface energy. The other structures are unchecked, as are films of Sb, Bi and compounds.", "properties": {"work of adhesion": {"bar": "missed, with an error in a change of 1.30 J/m² where at most 0.45 was allowed, on 4 independent changes where 8 were needed", "least_change_taken_as_resolved": "1.5 J/m²"}}}, "warnings": ["The film is perfectly ordered, and none of its elements is let gather at a face. Its contact angle is only formal.", "To fit the cell, the film is strained by over 7% in one direction, far more than a thick film would hold. The work to part is that strained film's, while the metal's surface energy, which sets the contact angle and caps the work of adhesion, is the unstrained one."], "work_of_adhesion_J_per_m2": 2.11, "work_to_part_J_per_m2": 2.11, "work_to_part_before_sides_relax_J_per_m2": 2.76, "work_to_part_by_PET_MAD_J_per_m2": 1.83, "contact_angle_degrees": 66, "metal_surface_energy_J_per_m2": 1.5, "ceramic_surface_energy_mean_of_both_faces_J_per_m2": 2.18, "first_layer_above_highest_ceramic_atom_angstrom": 2.33, "first_layer_to_nearest_ceramic_atom": {"Al–C": {"least_angstrom": 2.06, "mean_angstrom": 2.66}, "Al–Hf": {"least_angstrom": 2.91, "mean_angstrom": 2.94}, "Sc–C": {"least_angstrom": 2.39, "mean_angstrom": 2.66}, "Sc–Hf": {"least_angstrom": 2.97, "mean_angstrom": 3.11}}, "in_the_top_angstrom_of_a_cell_of_the_bare_face": "1 C and 1 Hf", "area_angstrom2": 85.8, "film_principal_strains": [0.0701, -0.0733], "angle_as_laid_between_film_shortest_in_plane_bond_and_face_shortest_repeat_degrees": 11.3, "k_mesh": [3, 3, 1], "crystals": ["Al₃Sc is indexed in Pm-3m, with a = 4.079 Å, as DFT relaxed it. It started from the Materials Project's entry mp-2121, which PET-MAD relaxed first."], "structure_relaxed_by_PET_MAD": {"cell_angstrom": [[-6.548, 6.548, 0.0], [-3.274, -9.822, 0.0], [0.0, 0.0, 27.606]], "elements": ["C", "C", "C", "C", "C", "C", "C", "C", "Hf", "Hf", "Hf", "Hf", "Hf", "Hf", "Hf", "Hf", "C", "C", "C", "C", "C", "C", "C", "C", "Hf", "Hf", "Hf", "Hf", "Hf", "Hf", "Hf", "Hf", "C", "C", "C", "C", "C", "C", "C", "C", "Hf", "Hf", "Hf", "Hf", "Hf", "Hf", "Hf", "Hf", "C", "C", "C", "C", "C", "C", "C", "C", "Hf", "Hf", "Hf", "Hf", "Hf", "Hf", "Hf", "Hf", "Al", "Al", "Al", "Al", "Al", "Al", "Al", "Al", "Al", "Sc", "Sc", "Sc", "Al", "Al", "Al", "Al", "Al", "Al", "Al", "Al", "Al", "Sc", "Sc", "Sc", "Al", "Al", "Al", "Al", "Al", "Al", "Al", "Al", "Al", "Sc", "Sc", "Sc", "Al", "Al", "Al", "Al", "Al", "Al", "Al", "Al", "Al", "Sc", "Sc", "Sc"], "positions_angstrom": [[-4.911, -1.638, 5.5], [-4.911, 1.636, 5.5], [-4.911, 4.911, 5.5], [-1.637, -4.912, 5.5], [-1.637, -1.638, 5.5], [-1.637, 1.636, 5.5], [-4.911, -4.912, 5.5], [-8.185, -1.638, 5.5], [-6.548, -3.274, 5.581], [-6.548, 0.0, 5.581], [-6.548, 3.274, 5.581], [-3.274, -6.548, 5.581], [-3.274, -3.274, 5.581], [-3.274, 0.0, 5.581], [-6.548, -6.548, 5.581], [-3.274, -9.822, 5.581], [-6.548, -3.274, 7.819], [-6.548, 0.0, 7.819], [-6.548, 3.274, 7.819], [-3.274, -6.548, 7.819], [-3.274, -3.274, 7.819], [-3.274, 0.0, 7.819], [-3.274, 3.274, 7.819], [0.0, 0.0, 7.819], [-4.911, -1.637, 7.819], [-4.911, 1.637, 7.819], [-4.911, 4.911, 7.819], [-1.637, -4.911, 7.819], [-1.637, -1.637, 7.819], [-1.637, 1.637, 7.819], [-4.911, -4.911, 7.819], [-8.185, -1.637, 7.819], [-4.912, -1.638, 10.17], [-4.917, 1.632, 10.153], [-4.908, 4.906, 10.124], [-1.638, -4.912, 10.171], [-1.634, -1.638, 10.128], [-1.64, 1.639, 10.116], [-4.907, -4.906, 10.154], [-8.185, -1.642, 10.128], [-6.527, -3.275, 10.122], [-6.547, 0.003, 10.14], [-6.544, 3.256, 10.122], [-3.274, -6.526, 10.115], [-3.274, -3.271, 10.14], [-3.293, 0.003, 10.115], [-3.275, 3.279, 10.114], [0.005, -0.002, 10.091], [-6.553, -3.284, 12.438], [-6.593, -0.034, 12.552], [-6.535, 3.281, 12.436], [-3.292, -6.566, 12.403], [-3.239, -3.228, 12.554], [-3.253, 0.02, 12.403], [-3.268, 3.269, 12.491], [-0.003, 0.005, 12.405], [-4.906, -1.629, 12.439], [-4.908, 1.637, 12.396], [-8.171, -4.92, 12.325], [-8.185, 1.637, 12.438], [-1.616, -1.617, 12.299], [-4.915, -8.177, 12.295], [-4.906, -4.91, 12.396], [-8.2, -1.654, 12.298], [-8.634, -8.682, 15.25], [-10.963, 2.085, 15.253], [-9.784, -3.304, 14.476], [-12.856, -3.024, 14.426], [-11.535, -8.215, 15.348], [-6.806, -3.554, 14.48], [-8.158, -11.386, 15.347], [-10.072, -0.241, 14.423], [-9.543, -6.292, 14.478], [-6.534, -6.56, 14.859], [-12.23, -5.69, 15.027], [-7.408, -0.868, 15.029], [-7.729, -5.366, 17.311], [-13.105, -4.265, 17.398], [-8.83, 0.008, 17.4], [-11.584, 0.575, 17.407], [-10.414, -4.809, 17.208], [-9.328, -10.276, 17.463], [-7.125, -8.062, 17.406], [-12.642, -7.038, 17.465], [-8.29, -2.686, 17.209], [-5.584, -3.232, 17.442], [-10.987, -2.112, 17.118], [-9.867, -7.514, 17.442], [-12.115, -0.982, 19.75], [-11.024, -6.439, 19.75], [-6.658, -2.074, 19.75], [-8.295, -6.985, 19.75], [-13.752, -5.893, 19.75], [-9.386, -1.528, 19.75], [-6.112, -4.802, 19.75], [-11.569, -3.711, 19.75], [-10.478, -9.167, 19.75], [-7.749, -9.713, 19.75], [-9.932, 1.2, 19.75], [-8.841, -4.256, 19.75], [-8.841, -8.622, 22.106], [-11.024, 2.292, 22.106], [-9.932, -3.165, 22.106], [-12.66, -2.619, 22.106], [-11.569, -8.076, 22.106], [-7.204, -3.711, 22.106], [-8.295, -11.35, 22.106], [-10.478, -0.436, 22.106], [-9.386, -5.893, 22.106], [-6.658, -6.439, 22.106], [-12.115, -5.348, 22.106], [-7.749, -0.982, 22.106]]}, "structure_relaxed_by_DFT": {"cell_angstrom": [[-6.548, 6.548, 0.0], [-3.274, -9.822, 0.0], [0.0, 0.0, 27.606]], "elements": ["C", "C", "C", "C", "C", "C", "C", "C", "Hf", "Hf", "Hf", "Hf", "Hf", "Hf", "Hf", "Hf", "C", "C", "C", "C", "C", "C", "C", "C", "Hf", "Hf", "Hf", "Hf", "Hf", "Hf", "Hf", "Hf", "C", "C", "C", "C", "C", "C", "C", "C", "Hf", "Hf", "Hf", "Hf", "Hf", "Hf", "Hf", "Hf", "C", "C", "C", "C", "C", "C", "C", "C", "Hf", "Hf", "Hf", "Hf", "Hf", "Hf", "Hf", "Hf", "Al", "Al", "Al", "Al", "Al", "Al", "Al", "Al", "Al", "Sc", "Sc", "Sc", "Al", "Al", "Al", "Al", "Al", "Al", "Al", "Al", "Al", "Sc", "Sc", "Sc", "Al", "Al", "Al", "Al", "Al", "Al", "Al", "Al", "Al", "Sc", "Sc", "Sc", "Al", "Al", "Al", "Al", "Al", "Al", "Al", "Al", "Al", "Sc", "Sc", "Sc"], "positions_angstrom": [[-4.911, -1.638, 5.5], [-4.911, 1.636, 5.5], [-4.911, 4.911, 5.5], [-1.637, -4.912, 5.5], [-1.637, -1.638, 5.5], [-1.637, 1.636, 5.5], [-4.911, -4.912, 5.5], [-8.185, -1.638, 5.5], [-6.548, -3.274, 5.581], [-6.548, 0.0, 5.581], [-6.548, 3.274, 5.581], [-3.274, -6.548, 5.581], [-3.274, -3.274, 5.581], [-3.274, 0.0, 5.581], [-6.548, -6.548, 5.581], [-3.274, -9.822, 5.581], [-6.548, -3.274, 7.819], [-6.548, 0.0, 7.819], [-6.548, 3.274, 7.819], [-3.274, -6.548, 7.819], [-3.274, -3.274, 7.819], [-3.274, 0.0, 7.819], [-3.274, 3.274, 7.819], [0.0, 0.0, 7.819], [-4.911, -1.637, 7.819], [-4.911, 1.637, 7.819], [-4.911, 4.911, 7.819], [-1.637, -4.911, 7.819], [-1.637, -1.637, 7.819], [-1.637, 1.637, 7.819], [-4.911, -4.911, 7.819], [-8.185, -1.637, 7.819], [-4.909, -1.639, 10.166], [-4.916, 1.63, 10.14], [-4.906, 4.906, 10.121], [-1.636, -4.913, 10.166], [-1.633, -1.638, 10.13], [-1.64, 1.64, 10.115], [-4.904, -4.907, 10.14], [-8.184, -1.641, 10.13], [-6.53, -3.276, 10.114], [-6.547, 0.001, 10.122], [-6.546, 3.256, 10.114], [-3.271, -6.532, 10.112], [-3.275, -3.276, 10.122], [-3.291, -0.003, 10.113], [-3.273, 3.272, 10.092], [0.004, -0.005, 10.083], [-6.543, -3.291, 12.44], [-6.588, -0.042, 12.553], [-6.533, 3.268, 12.441], [-3.297, -6.566, 12.42], [-3.233, -3.236, 12.553], [-3.256, 0.022, 12.421], [-3.272, 3.27, 12.487], [-0.005, 0.004, 12.414], [-4.908, -1.642, 12.444], [-4.903, 1.644, 12.397], [-8.165, -4.931, 12.318], [-8.182, 1.633, 12.444], [-1.612, -1.622, 12.324], [-4.922, -8.175, 12.296], [-4.918, -4.92, 12.396], [-8.201, -1.662, 12.324], [-8.668, -8.674, 15.237], [-10.972, 2.12, 15.236], [-9.773, -3.321, 14.471], [-12.863, -3.017, 14.454], [-11.553, -8.208, 15.36], [-6.829, -3.532, 14.497], [-8.163, -11.366, 15.36], [-10.08, -0.234, 14.454], [-9.564, -6.269, 14.498], [-6.554, -6.543, 14.876], [-12.226, -5.665, 15.083], [-7.431, -0.87, 15.083], [-7.745, -5.352, 17.366], [-13.118, -4.273, 17.442], [-8.824, 0.021, 17.443], [-11.586, 0.596, 17.415], [-10.446, -4.79, 17.303], [-9.321, -10.249, 17.491], [-7.144, -8.059, 17.415], [-12.67, -7.05, 17.491], [-8.307, -2.652, 17.301], [-5.612, -3.22, 17.423], [-11.003, -2.093, 17.047], [-9.877, -7.485, 17.422], [-12.119, -0.978, 19.765], [-11.028, -6.435, 19.765], [-6.662, -2.07, 19.765], [-8.299, -6.981, 19.765], [-13.756, -5.889, 19.765], [-9.39, -1.524, 19.765], [-6.116, -4.798, 19.765], [-11.573, -3.707, 19.765], [-10.482, -9.163, 19.765], [-7.753, -9.709, 19.765], [-9.936, 1.204, 19.765], [-8.845, -4.252, 19.765], [-8.845, -8.618, 22.12], [-11.028, 2.296, 22.12], [-9.936, -3.161, 22.12], [-12.664, -2.615, 22.12], [-11.573, -8.072, 22.12], [-7.208, -3.707, 22.12], [-8.299, -11.346, 22.12], [-10.482, -0.432, 22.12], [-9.39, -5.889, 22.12], [-6.662, -6.435, 22.12], [-12.119, -5.344, 22.12], [-7.753, -0.978, 22.12]]}, "run_times": ["search of a film's placings with PET-MAD (112 atoms): 94 s on 16 vCPUs (AMD EPYC).", "r²SCAN+rVV10 relaxation of a slab, 5 runs (48 to 112 atoms): 29 to 209 s each on 16 vCPUs (AMD EPYC)."]}